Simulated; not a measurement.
{"material": "3 layers of H-MoTe₂, stacked as AbA BcB CaC, with added electrons or holes", "series": ["3 layers of H-MoTe₂, stacked as AbA BcB CaC: the density of added electrons changes"], "method": "Plane-wave PAW DFT in VASP, for free-standing layers, in r²SCAN+rVV10, rev-vdW-DF2, rev-vdW-DF2 with spin–orbit coupling and LDA at 380 eV and 24×24 k-points. Each method's structures were relaxed with no field or carriers, and their atoms are held, so only the electrons respond. Electrons are added, or for a negative density taken away, with Fermi–Dirac fillings at 300 K and a truncated Coulomb interaction. So their field is the same on both sides, as between two distant, equal gates. A point is null where that field would pull the electrons out into the vacuum. Energies are the electrons' free energies. There is no magnetism, and spin–orbit coupling only where it's named, though it can decide which valleys the carriers fill. VASP's BRMIX warning comes at the first mixing, since the runs start from neutral atoms. With added electrons, the band edge is also sought between the k-points, every 0.02 Å⁻¹ along the lines of symmetry. Each layer's type of structure is assumed, and it may never have been made in that form. The FFT grids are set by hand, so that compared runs share them, and VASP warns wherever one is under its accurate size.", "definitions": "A stacking's letters are its planes' sites from the bottom, with capitals for the anions and a space between layers. The potential's step is the electrostatic potential in the vacuum above less that below, and so is positive where the dipole points up. With carriers, each side's sloping potential is carried on to the plane midway between the outermost atoms. Each list runs over the stated points.", "known_errors": ["Against measurements, r²SCAN+rVV10's mean absolute error, as a share of their mean, is 38% for the steps of MoS₂'s and WSe₂'s bilayers with up to 5×10¹² carriers/cm² (Deb et al., arXiv:2206.12215; 9 values, mostly too high; 82% in changes between like cases, with 8 of 13 the right way; mark missed). The marks are our own, and were set beforehand. In rev-vdW-DF2 with spin–orbit coupling the error is 52%, with 13 of those changes the right way. Those devices had one gate, where this calculation has two, and their authors warn that the probe underestimates the step under a gate.", "With the atoms held, the lattice's own response is missing."], "added_electrons_1e13_per_cm2": [-3, -1, -0.3, 0, 0.3, 1, 3], "stack": {"potential's_step_mV": {"r²SCAN+rVV10": [-17.1, -52.3, -85.6, -105.0, -87.6, -58.4, -24.8], "rev-vdW-DF2": [-30.2, -73.2, -102.1, -117.1, -107.6, -87.7, -46.4], "rev-vdW-DF2 with spin–orbit coupling": [-22.3, -54.6, -92.8, -118.9, -109.2, -88.9, -47.0], "LDA": [-64.8, -104.4, -127.3, -139.2, -130.4, -111.3, -68.6]}, "carriers'_share_on_each_layer_from_the_bottom": {"r²SCAN+rVV10": [[0.26, 0.3, 0.45], [0.14, 0.39, 0.48], [0.09, 0.4, 0.51], null, [0.5, 0.37, 0.12], [0.47, 0.37, 0.17], [0.44, 0.3, 0.26]], "rev-vdW-DF2": [[0.2, 0.36, 0.44], [0.11, 0.43, 0.46], [0.08, 0.44, 0.48], null, [0.41, 0.44, 0.15], [0.4, 0.43, 0.17], [0.39, 0.4, 0.21]], "rev-vdW-DF2 with spin–orbit coupling": [[0.25, 0.24, 0.51], [0.11, 0.26, 0.63], [0.04, 0.21, 0.75], null, [0.41, 0.44, 0.15], [0.41, 0.43, 0.17], [0.4, 0.4, 0.2]], "LDA": [[0.17, 0.43, 0.4], [0.11, 0.46, 0.43], [0.08, 0.47, 0.45], null, [0.41, 0.43, 0.15], [0.41, 0.43, 0.16], [0.4, 0.4, 0.19]]}, "Fermi_level_over_the_carriers'_band_edge_meV": {"r²SCAN+rVV10": [-2.0, 27.0, 61.0, null, -75.0, -44.0, -13.0], "rev-vdW-DF2": [-1.0, 29.0, 63.0, null, -67.0, -34.0, 1.0], "rev-vdW-DF2 with spin–orbit coupling": [-34.0, 0.0, 31.0, null, -65.0, -31.0, 4.0], "LDA": [13.0, 42.0, 75.0, null, -64.0, -31.0, 4.0]}}, "r²SCAN+rVV10_structure_of_the_stack": {"cell_A": [[3.0624, -1.7681, 0.0], [3.0624, 1.7681, 0.0], [0.0, 0.0, 32.0]], "fractional_positions": {"Te": "0.0000 0.0000 0.2200; 0.0000 0.0000 0.3324; 0.3333 0.3333 0.4438; 0.3333 0.3333 0.5562; 0.6667 0.6667 0.6677; 0.6667 0.6667 0.7801", "Mo": "0.3333 0.3333 0.2761; 0.6667 0.6667 0.5000; 0.0000 0.0000 0.7239"}}, "run_times": ["r²SCAN+rVV10 relaxation in VASP, 2 runs (3 atoms): 48 to 109 s each on 8 vCPUs (AMD EPYC, Intel Xeon).", "r²SCAN+rVV10 relaxation in VASP (9 atoms): 515 s on 16 vCPUs (AMD EPYC).", "r²SCAN+rVV10 single point with carriers in VASP, 4 runs (9 atoms): 167 to 303 s each on 32 vCPUs (AMD EPYC).", "r²SCAN+rVV10 single point and bands with carriers in VASP, 3 runs (9 atoms): 285 to 408 s each on 32 vCPUs (AMD EPYC, Intel Xeon).", "rev-vdW-DF2 relaxation in VASP, 2 runs (3 to 9 atoms): 74 to 290 s each on 8 vCPUs (AMD EPYC).", "rev-vdW-DF2 single point with carriers in VASP, 4 runs (9 atoms): 85 to 101 s each on 32 vCPUs (AMD EPYC).", "rev-vdW-DF2 single point and bands with carriers in VASP, 3 runs (9 atoms): 167 to 288 s each on 32 vCPUs (AMD EPYC, Intel Xeon).", "rev-vdW-DF2 single point with carriers and spin–orbit coupling in VASP, 4 runs (9 atoms): 1,345 to 2,950 s each on 32 vCPUs (AMD EPYC, Intel Xeon).", "rev-vdW-DF2 single point and bands with carriers and spin–orbit coupling in VASP, 3 runs (9 atoms): 837 to 1,032 s each on 32 vCPUs (AMD EPYC, Intel Xeon).", "LDA relaxation in VASP, 2 runs (3 to 9 atoms): 40 to 341 s each on 8 vCPUs (AMD EPYC).", "LDA single point with carriers in VASP, 4 runs (9 atoms): 47 to 124 s each on 32 vCPUs (AMD EPYC, Intel Xeon).", "LDA single point and bands with carriers in VASP, 3 runs (9 atoms): 134 to 185 s each on 32 vCPUs (Intel Xeon)."]}